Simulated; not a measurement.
{"formula": "InV2O6", "space_group": "C2", "property": "relaxed structure and formation energy", "method": {"name": "r²SCAN+U (U = 1 eV on V)", "program": "dft", "known_error": "On oxides and halides with a U in our tests, it missed measured formation enthalpies by 0.03 eV per atom and volumes by 1% on average. Its competing phases and elements may have used any of our builds. Put on one zero, their energies agreed within 0.13 meV per atom in nine of ten, but about one magnetic run in fifty ended in another state."}, "notes": ["A learned potential took the relaxation's first steps, and DFT finished it. No distortion of lower symmetry was looked for, except any that an order of spins or orbitals brings, so the crystal may be unstable against one.", "The hull is built from a list of measured and predicted phases of these elements, in the same method. Most of those were relaxed by a learned potential and then loosely by DFT, which in a few left the potential's cell as it was.", "The energies of the metals with a U, and of O₂, F₂ and Cl₂, each have a shift that is fitted to measured formation enthalpies.", "A label such as V1 counts that element's sites, in the structure's order.", "The formation energy is relative to tetragonal In, V's fitted energy and O₂'s fitted energy.", "Our list of phases has no other structure of this formula, so none was compared.", "In our tests on six oxides and oxyhalides of Ti or V with one d electron, the gap in r²SCAN with a U was 0.1 to 0.7 eV too narrow in three, but about 0.8 too wide in the three whose measured gaps are only 0.1 to 0.2 eV.", "r²SCAN+U can choose the wrong magnetic order, or give one to a crystal that really has none.", "A U can give moments to a compound with one d electron that really has none, as it does the metal SrVO₃, and VO₂, whose ions really pair.", "With a U, an order of the d orbitals can distort a crystal far more than it really does."], "caution": "Some of these results are doubtful; see the notes after them.", "values": {"formation_energy_eV_per_atom": -2.238, "energy_above_hull_meV_per_atom": 57, "band_gap_eV": 0.67, "gap_is_direct": false, "least_direct_gap_eV": 0.7, "density_g_per_cm3": 5.35, "volume_Å3_per_atom": 10.79, "magnetic_order": "ferromagnetic", "kind_of_order_is_decided_in_this_method": true, "net_moment_μB_per_formula_unit": 1.0, "dimensions_of_bonding": 3, "is_polar": true, "nearest_neighbours_Å": {"V–O": 1.8, "In–O": 2.16}, "neighbours": {"In": "6 O (2 at 2.16, 2 at 2.17 and 2 at 2.18 Å) [InO₆ octahedron]", "V1": "6 O (2 at 1.80, 2 at 1.85 and 2 at 1.99 Å) [VO₆ octahedron, uneven bonds, angles 80 to 95°]", "V2": "6 O (2 at 1.84, 2 at 1.94 and 2 at 1.97 Å) [VO₆ octahedron, angles 81 to 95°]", "O1": "2 V at 1.80 and 1.97 Å (94° apart) and 1 In at 2.18 Å", "O2": "2 V at 1.84 and 1.99 Å and 1 In at 2.16 Å", "O3": "2 V at 1.85 and 1.94 Å (100° apart) and 1 In at 2.17 Å"}, "shortest_distances_of_other_pairs_Å": {"V–V": 2.76, "In–V": 3.58}, "lowest_mixture_of_other_formulas": [{"formula": "InVO4", "space_group": "Cmcm", "share_of_atoms": 0.667, "formation_energy_eV_per_atom": -2.21, "structure_is_from": "the Materials Project"}, {"formula": "VO2", "space_group": "P2_1/c", "share_of_atoms": 0.333, "formation_energy_eV_per_atom": -2.465, "structure_is_from": "our own calculations"}], "energy_above_that_mixture_meV_per_atom": 57}, "structure": {"cell": {"a": 4.894, "b": 8.614, "c": 4.609, "beta": 91.53}, "sites": [["In", "2a", 0, 0, 0], ["V", "2b", 0, 0.3445, 0.5], ["V", "2b", 0, 0.6643, 0.5], ["O", "4c", 0.1394, 0.4908, 0.2685], ["O", "4c", 0.1798, 0.1744, 0.2826], ["O", "4c", 0.1848, 0.8215, 0.2751]], "relaxed_in": "r²SCAN+U (U = 1 eV on V)", "before_relaxation": {"source": "a calculated one from the Alexandria database", "space_group": "P-31m", "cell": {"a": 5.01, "c": 4.661}, "sites": [["In", "1a", 0, 0, 0], ["V", "2d", "1/3", "2/3", 0.5], ["O", "6k", 0.3606, 0, 0.2746]]}}, "notes_on_the_results": {"notes": ["The crystal's relaxation began in space group P-31m with 9 atoms in the primitive cell, and didn't keep that symmetry.", "Through its 6 O, In shares corners with 12 V. Through its 6 O, each V shares edges with 3 V, and corners with 6 In.", "Occupations of the d shells' natural orbitals, out of 1 for each spin, with U = 1 eV on V: V2, majority 0.92, 0.37, 0.30, 0.23 × 2 and minority 0.33, 0.29, 0.19, 0.18, 0.12; V1, majority 0.39, 0.37, 0.30, 0.29, 0.27 and minority 0.38, 0.37, 0.26, 0.25, 0.23.", "The electrons with a U may settle in several states, and this is the lowest that a search found in this cell. The orbitals with a U have less symmetry than the starting structure, and the atoms were free to follow.", "The band gap is indirect, from a point near k = (0.53, 0, −0.14) to a point near k = (0.62, 0, −0.28). At their nearest, the two edges' k-points lie 0.22 Å⁻¹ apart. Both edges of the gap belong to the majority spin. The least direct gap within one spin lies at a point near k = (0.6, 0, −0.25). Here k is in the reciprocal axes of the conventional cell."]}, "run_times": {"relaxation_and_ground_state": ["The learned potential PET-OMat, first guess at the structure, which DFT may not use (9 atoms): 11 s on 4 vCPUs (AMD EPYC).", "r²SCAN+U single point, 16 runs (9 atoms): from 9 s (192 k-points, light settings) to 35 s (5×5×5 k-mesh, spin-polarised) on 4 vCPUs (AMD EPYC), summing to 5.1 min.", "r²SCAN+U single point, 9 runs (spin-polarised): from 12 s (18 atoms, 96 k-points, light settings) to 2.1 min (36 atoms, 128 k-points) on 16 vCPUs, summing to 5.0 min.", "r²SCAN+U search for the lowest filling of the orbitals, 3 runs (9 atoms, 36 k-points, spin-polarised, light settings): 12 s to 3.2 min each on 4 vCPUs (AMD EPYC), summing to 5.0 min.", "r²SCAN+U relaxation, 9 runs: from 13 s (9 atoms, 960 k-points, 2 steps) to 47 s (18 atoms, 256 k-points, spin-polarised, 3 steps) on 16 vCPUs (AMD EPYC), summing to 3.7 min.", "r²SCAN+U single point with band energies, 3 runs (9 atoms, 8×8×8 k-mesh, spin-polarised): from 16 s (bands at 36 k-points) to 32 s (bands at 332 k-points) on 16 vCPUs (AMD EPYC), summing to 65 s.", "Together these used 3.3 vCPU-hours."]}}